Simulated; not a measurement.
{"material": "amorphous SiO₂/largely crystalline HfO₂ with an oxide layer of 75% Li and 25% Eu", "family": "dipole layers between amorphous silica and largely crystalline hafnia", "design": {"dopant": "Li", "codopant": "Eu", "share": 25}, "added_cations_1e14_per_cm2": {"Eu": 1.81, "Li": 5.44}, "method": "Learned potentials made this structure. NEP89 quenched the two films, and PET-MAD relaxed them, and then, with every mass set to 25 u, melted the middle of the stack at 5000 K, held it at 3200 K for 4.5 ps, cooled it to 1400 K in 9 ps and then to 100 K, and relaxed it. r²SCAN in VASP at 420 eV (PAW, Γ point, dipole correction) then relaxed it for up to 12 steps, towards 0.12 eV/Å. Atoms tagged 0 stayed where the potentials put them, and those tagged 2 moved as one body. A threshold shift is the vacuum step of a blank, which is the same stack with a layer of HfO₂, less this stack's. The learned potential is poor for open 4f shells, so it melted Y in place of Eu, and only the DFT relaxation tells the two apart. There Eu is trivalent, with its 4f electrons held in the core, so their levels are left out of the gap. Our DFT code has no PAW file of Eu, Gd or Yb with 4f in the core, so VASP calculated these cells. The undoped ones are our DFT code's.", "check_against_measurements": "This method missed its check: for six elements, differences between mean shifts were 0.32 V off, where 0.25 was allowed and predicting no change gives 0.44. That supports a large change's direction, and not its size. The other quantities are unchecked. No measured shift was compared for Eu. No measured shift was compared for Li.", "limits": "There is no silicon channel, gate metal or fixed charge, and the layer was put at the interface by hand. The potentials have no explicit long-range electrostatics. PET-MAD's energies favour large dipoles more than r²SCAN's do, so it probably exaggerates differences between layers. The slab's free faces can set its gap. The melt's height is fixed by an assumed volume for each oxide, which the added thickness mostly repeats.", "note": "This is one small glass. Its step scatters from glass to glass by 0.6 to 1.2 V, depending on the layer, so only the mean of many is a prediction. A state's shares are of its weight inside VASP's PAW spheres, and another division would give other shares.", "zero_of_the_shifts": "The blank only adds HfO₂ to HfO₂, which should shift nothing, yet its vacuum step lies 0.26 ± 0.05 V from that of the stack with no layer, for an unknown cause. So the zero of these shifts is unsure by about that much, and those from the blank were mostly more negative than the measured ones.", "threshold_shift_of_all_cells_V": {"mean": -0.708, "standard_error": 0.075, "cells": 128, "mean_from_the_stack_with_no_layer": -0.443}, "r2SCAN": {"vacuum_step_hafnia_less_silica_eV": -0.963, "slab_gap_eV": 4.266, "highest_filled_state_shares": {"O": 0.96, "Si": 0.0, "Hf": 0.04, "Li": 0.0, "Eu": 0.0}, "lowest_empty_state_shares": {"O": 0.14, "Si": 0.0, "Hf": 0.86, "Li": 0.0, "Eu": 0.0}, "threshold_shift_V": -0.267, "largest_force_left_eV_per_angstrom": 0.168, "dopants": {"Eu": {"effective_coordination_number": 4.86, "oxygen_bond_angstrom": 2.24, "share_of_its_oxygens_on_Si": 0.22, "share_of_its_oxygens_on_Hf": 0.89}, "Li": {"effective_coordination_number": 2.97, "oxygen_bond_angstrom": 1.945, "share_of_its_oxygens_on_Si": 0.61, "share_of_its_oxygens_on_Hf": 0.72}}, "Si_O_Si_bridges": 37, "oxygens_on_one_Si": 22, "O_O_bonds": 0}, "structure_from_the_learned_potentials": {"cell_angstrom": [10.5, 10.5, 28.0], "elements": "O Si O O Si Si O O O O O Si O Si O Si O O Si O O O O Si Si O Si O Si O Si O O O Si Si O O Si O O O Si O Si O Si Si Si O O O Si Si O O O Si O O O O O O O Si O O O O O O O O O Hf Hf O O O O O O O O Hf O O O O O O O Hf O O O O O O Hf Hf O O O O Hf O Hf Hf O O O Hf Hf O O O O Hf O O O Hf O Hf O O O Hf Hf Hf O Hf O Hf O Hf Hf Hf Hf O O Hf O Li O Li Li O Li Eu O Li Eu O Li O", "tags": "10000011001001100010110110111100101010111001000100110000111000100000101021221112222212211222121221111221111112211112122111212222222222111122111111111111111111", "positions_angstrom": [[8.447, 9.355, 9.672], [5.124, 1.172, 6.26], [5.323, 3.706, 8.598], [8.865, 1.651, 5.963], [7.66, 2.62, 6.482], [10.136, 1.412, 6.933], [1.76, 9.934, 10.434], [4.076, 0.471, 10.437], [8.237, 4.099, 6.229], [4.528, 6.225, 8.604], [2.105, 5.829, 15.154], [8.641, 9.618, 8.09], [7.549, 8.554, 5.238], [3.447, 2.008, 15.923], [5.309, 5.101, 11.393], [0.167, 6.698, 8.624], [8.772, 8.165, 7.388], [3.753, 8.69, 9.065], [3.059, 10.087, 9.495], [9.89, 0.076, 7.811], [1.552, 2.101, 10.523], [10.023, 0.69, 11.052], [0.75, 8.021, 7.828], [8.404, 7.03, 13.036], [1.816, 9.163, 17.934], [2.434, 0.303, 8.124], [5.672, 6.701, 11.403], [8.777, 8.616, 12.79], [2.043, 3.631, 10.945], [3.022, 4.066, 9.716], [5.025, 7.752, 8.648], [9.002, 6.321, 5.419], [6.254, 1.828, 10.297], [10.246, 2.674, 7.961], [5.458, 0.754, 11.255], [6.013, 2.256, 8.795], [0.189, 6.529, 16.943], [3.163, 4.462, 7.2], [6.825, 1.936, 13.588], [0.623, 4.442, 11.009], [4.505, 7.444, 12.177], [3.552, 1.296, 5.88], [1.809, 5.321, 6.898], [5.821, 3.62, 16.855], [9.44, 5.14, 6.448], [1.423, 5.681, 8.451], [2.34, 0.419, 6.514], [0.432, 6.021, 11.523], [8.935, 7.883, 5.779], [7.305, 10.165, 7.365], [6.63, 3.556, 13.735], [1.61, 0.583, 12.834], [4.047, 4.688, 8.592], [1.264, 8.144, 6.278], [5.156, 1.198, 7.898], [0.493, 4.634, 6.178], [6.029, 7.534, 9.921], [1.109, 0.661, 11.299], [7.998, 1.311, 12.704], [9.471, 5.82, 7.925], [0.996, 1.225, 6.108], [10.416, 8.448, 5.375], [1.906, 6.385, 11.997], [2.024, 6.709, 6.032], [6.22, 2.295, 5.77], [6.49, 9.203, 6.317], [7.465, 2.416, 8.086], [5.609, 8.139, 7.172], [10.34, 6.884, 10.192], [2.268, 9.375, 5.991], [2.863, 3.521, 12.308], [5.518, 10.246, 5.582], [4.409, 5.185, 22.712], [0.375, 5.131, 19.135], [6.893, 10.434, 20.944], [8.368, 3.434, 22.331], [9.416, 3.657, 18.653], [3.127, 5.549, 18.011], [7.885, 6.59, 14.473], [1.644, 3.431, 20.945], [4.411, 8.683, 22.709], [6.89, 3.435, 20.949], [9.616, 3.443, 20.744], [4.412, 1.684, 22.709], [8.527, 8.526, 18.428], [5.778, 5.185, 21.239], [4.369, 10.436, 20.752], [3.615, 8.798, 14.353], [5.378, 1.627, 12.665], [1.644, 6.931, 20.948], [1.969, 1.679, 22.759], [9.663, 1.686, 22.697], [6.762, 10.395, 17.775], [0.53, 5.181, 21.231], [1.417, 9.063, 16.375], [7.223, 8.685, 22.76], [1.968, 5.179, 22.76], [8.411, 5.305, 18.205], [5.581, 8.676, 19.165], [2.74, 2.973, 17.081], [3.024, 6.993, 13.594], [0.533, 8.68, 21.228], [4.365, 6.936, 20.753], [2.33, 0.25, 18.213], [8.121, 2.099, 18.226], [6.925, 1.35, 15.08], [1.969, 9.716, 14.483], [5.727, 6.996, 16.948], [6.545, 1.771, 16.95], [0.534, 1.68, 21.228], [7.224, 1.683, 22.759], [1.192, 8.116, 13.804], [5.574, 5.28, 19.199], [4.584, 6.9, 18.53], [4.587, 10.342, 18.576], [1.969, 8.682, 22.759], [2.079, 1.172, 15.5], [6.892, 6.934, 20.949], [1.646, 10.432, 20.942], [0.91, 1.535, 17.32], [9.714, 6.14, 12.575], [9.89, 0.315, 17.083], [9.662, 5.186, 22.705], [8.723, 10.497, 18.611], [9.664, 8.682, 22.7], [8.369, 6.932, 22.332], [4.364, 3.439, 20.754], [9.616, 6.935, 20.743], [7.222, 5.184, 22.762], [3.114, 3.43, 22.338], [8.37, 10.432, 22.329], [5.781, 1.683, 21.237], [9.619, 10.435, 20.743], [3.116, 10.43, 22.335], [4.514, 1.008, 16.682], [4.761, 3.984, 13.011], [5.335, 1.673, 19.073], [1.558, 5.097, 16.86], [3.116, 6.93, 22.338], [5.782, 8.684, 21.237], [9.633, 6.848, 18.57], [0.145, 3.439, 16.987], [0.685, 8.611, 18.98], [8.37, 10.134, 11.64], [7.256, 6.784, 11.871], [7.975, 7.499, 10.11], [0.192, 1.824, 19.146], [0.607, 7.386, 15.396], [1.567, 2.645, 8.476], [4.646, 5.555, 14.16], [6.836, 8.437, 17.613], [4.36, 3.662, 18.547], [6.369, 9.978, 11.461], [2.376, 2.178, 13.569], [6.378, 5.49, 15.586], [3.922, 2.766, 14.621], [9.778, 2.286, 9.745], [3.298, 8.541, 18.198]]}, "structure_after_r2SCAN": {"cell_angstrom": [10.5, 10.5, 28.0], "elements": "O Si O O Si Si O O O O O Si O Si O Si O O Si O O O O Si Si O Si O Si O Si O O O Si Si O O Si O O O Si O Si O Si Si Si O O O Si Si O O O Si O O O O O O O Si O O O O O O O O O Hf Hf O O O O O O O O Hf O O O O O O O Hf O O O O O O Hf Hf O O O O Hf O Hf Hf O O O Hf Hf O O O O Hf O O O Hf O Hf O O O Hf Hf Hf O Hf O Hf O Hf Hf Hf Hf O O Hf O Li O Li Li O Li Eu O Li Eu O Li O", "tags": "10000011001001100010110110111100101010111001000100110000111000100000101021221112222212211222121221111221111112211112122111212222222222111122111111111111111111", "positions_angstrom": [[8.474, 9.385, 9.673], [5.124, 1.172, 6.26], [5.323, 3.706, 8.598], [8.865, 1.651, 5.963], [7.66, 2.62, 6.482], [10.136, 1.412, 6.933], [1.724, 10.014, 10.43], [4.064, 0.466, 10.421], [8.237, 4.099, 6.229], [4.528, 6.225, 8.604], [2.022, 6.254, 15.004], [8.641, 9.618, 8.09], [7.549, 8.554, 5.238], [3.342, 2.484, 15.814], [5.24, 5.382, 11.334], [0.167, 6.698, 8.624], [8.772, 8.165, 7.388], [3.753, 8.69, 9.065], [3.045, 10.083, 9.497], [9.89, 0.076, 7.811], [1.548, 2.218, 10.465], [9.998, 0.833, 10.998], [0.75, 8.021, 7.828], [8.456, 7.222, 13.009], [1.683, 9.76, 17.815], [2.434, 0.303, 8.124], [5.683, 6.946, 11.388], [8.863, 8.785, 12.75], [2.039, 3.737, 10.916], [3.019, 4.114, 9.694], [5.025, 7.752, 8.648], [9.002, 6.321, 5.419], [6.218, 1.845, 10.308], [10.246, 2.674, 7.961], [5.434, 0.737, 11.255], [6.013, 2.256, 8.795], [0.11, 7.127, 16.772], [3.163, 4.462, 7.2], [6.724, 2.068, 13.459], [0.644, 4.579, 11.025], [4.527, 7.77, 12.108], [3.552, 1.296, 5.88], [1.809, 5.321, 6.898], [5.768, 4.139, 16.722], [9.44, 5.14, 6.448], [1.423, 5.681, 8.451], [2.34, 0.419, 6.514], [0.461, 6.16, 11.52], [8.935, 7.883, 5.779], [7.305, 10.165, 7.365], [6.557, 3.685, 13.345], [1.612, 0.84, 12.757], [4.047, 4.688, 8.592], [1.264, 8.144, 6.278], [5.156, 1.198, 7.898], [0.493, 4.634, 6.178], [6.077, 7.623, 9.873], [1.088, 0.794, 11.235], [7.935, 1.37, 12.671], [9.471, 5.82, 7.925], [0.996, 1.225, 6.108], [10.416, 8.448, 5.375], [1.923, 6.595, 11.964], [2.024, 6.709, 6.032], [6.22, 2.295, 5.77], [6.49, 9.203, 6.317], [7.465, 2.416, 8.086], [5.609, 8.139, 7.172], [10.32, 6.949, 10.173], [2.268, 9.375, 5.991], [2.893, 3.704, 12.25], [5.518, 10.246, 5.582], [4.303, 5.816, 22.542], [0.266, 5.737, 18.968], [6.787, 11.064, 20.774], [8.262, 4.065, 22.161], [9.327, 4.238, 18.488], [3.013, 6.174, 17.821], [8.003, 6.876, 14.488], [1.538, 4.061, 20.775], [4.305, 9.314, 22.538], [6.784, 4.066, 20.778], [9.51, 4.073, 20.574], [4.306, 2.314, 22.539], [8.415, 9.078, 18.27], [5.672, 5.816, 21.068], [4.263, 11.067, 20.581], [3.636, 9.124, 14.363], [5.296, 1.533, 12.684], [1.538, 7.561, 20.777], [1.863, 2.31, 22.589], [9.557, 2.317, 22.527], [6.711, 10.968, 17.68], [0.424, 5.812, 21.06], [1.335, 9.568, 16.26], [7.117, 9.316, 22.59], [1.862, 5.809, 22.59], [8.325, 5.884, 17.985], [5.457, 9.293, 19.019], [2.601, 3.525, 16.878], [3.037, 7.375, 13.506], [0.427, 9.311, 21.058], [4.259, 7.567, 20.583], [2.194, 0.85, 18.053], [8.072, 2.67, 18.073], [6.851, 1.748, 15.032], [2.004, 10.083, 14.426], [5.572, 7.691, 16.825], [6.471, 2.292, 16.853], [0.428, 2.311, 21.057], [7.118, 2.314, 22.588], [1.254, 8.534, 13.621], [5.461, 5.921, 19.026], [4.434, 7.525, 18.401], [4.436, 10.934, 18.469], [1.863, 9.313, 22.589], [2.002, 1.633, 15.356], [6.786, 7.564, 20.779], [1.54, 11.062, 20.772], [0.784, 2.132, 17.144], [9.746, 6.292, 12.58], [9.818, 0.857, 16.995], [9.556, 5.817, 22.534], [8.612, 11.032, 18.481], [9.558, 9.313, 22.53], [8.263, 7.563, 22.162], [4.258, 4.07, 20.584], [9.51, 7.566, 20.573], [7.116, 5.814, 22.592], [3.008, 4.061, 22.168], [8.264, 11.063, 22.159], [5.675, 2.314, 21.067], [9.513, 11.065, 20.573], [3.01, 11.061, 22.165], [4.416, 1.543, 16.624], [4.728, 4.334, 12.977], [5.276, 2.248, 18.937], [1.426, 5.656, 16.724], [3.01, 7.561, 22.168], [5.676, 9.315, 21.067], [9.535, 7.425, 18.383], [0.01, 4.024, 16.81], [0.536, 9.23, 18.85], [8.368, 10.249, 11.589], [7.265, 6.968, 11.894], [8.027, 7.536, 10.08], [0.176, 2.51, 18.978], [0.394, 7.727, 15.049], [1.576, 2.59, 8.492], [4.64, 5.926, 14.097], [6.711, 9.073, 17.464], [4.236, 4.246, 18.371], [6.402, 9.986, 11.388], [2.365, 2.431, 13.479], [6.338, 6.073, 15.664], [3.943, 3.145, 14.52], [9.688, 2.4, 9.72], [3.152, 9.153, 18.164]]}, "run_times": ["melt and quench of 2 cells with the learned potential PET-MAD, 64 runs (158 atoms): 2,385 to 8,023 s each on 4 vCPUs (AMD EPYC, Intel Xeon).", "r²SCAN relaxation in VASP, 128 runs (158 atoms): 841 to 3,343 s each on 16 vCPUs (AMD EPYC, Intel Xeon).", "HSE06 single point in VASP, 4 runs (158 atoms): 1,158 to 1,667 s each on 16 vCPUs (AMD EPYC, Intel Xeon)."]}